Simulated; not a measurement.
{"formula": "Sr3Ga3N5", "space_group": "P-1", "property": "lattice thermal conductivity", "of": {"temperature_K": 600}, "method": {"name": "the phonons' Boltzmann equation with three-phonon, four-phonon and isotope scattering, and wave-like tunnelling between branches, on forces from r²SCAN", "program": "The DFT code, phono3py 4.13 and FourPhonon 1.3, with our own scripts for the force constants", "known_error": "In our test of r²SCAN near 300 K on 7 crystals with such strongly damped phonons, it was typically a factor of 1.4 from the measured value, and mostly too low."}, "notes": ["The conductivity is a mean over directions, for the perfect lattice as it is at 0 K, whether or not that survives to this temperature.", "The force constants were fitted to the forces in 142 randomly displaced supercells, with Born charges found by perturbation theory with r²SCAN.", "The strongest bonds set the cubic forces' share, which says little of a loosely held atom.", "The carriers' medians are weighted by the heat that each mode carries, and that of the free path needn't be the product of the other two. These medians follow whichever modes still carry the heat, so more scattering can raise them.", "Branches are counted from the lowest at each wavevector.", "The phonons' mesh has 315 wavevectors, and a listed mode's share of the heat is that of all its equivalent wavevectors together. The modes nearest Γ also stand for the longer waves that the mesh misses, so their shares, and those of the lowest frequencies, depend on the mesh.", "Tunnelling between branches is in the conductivity, and is left out of the shares of the heat and of the medians.", "An element's sites are numbered in the order in which the structure lists them.", "Wavevectors q are in the reciprocal axes of the conventional cell.", "The remaining notes are on the crystal's structure and ground state.", "The gap in r²SCAN is typically 20 to 30% too narrow, by our tests."], "caution": "Some of these results are doubtful; see the notes after them.", "values": {"conductivity_W_per_m_K": 2.0, "conductivity_by_axis_W_per_m_K": {"a": 2.0, "b": 1.9, "c": 2.2}, "principal_conductivities_W_per_m_K": [1.8, 1.9, 2.3], "isotopically_pure_conductivity_W_per_m_K": 2.0, "conductivity_in_100_nm_grains_W_per_m_K": 1.6, "conductivity_by_axis_within_one_100_nm_grain_W_per_m_K": {"a": 1.6, "b": 1.5, "c": 1.7}, "frequency_below_which_heat_is_carried_in_100_nm_grains_cm-1": {"50%": 50, "90%": 192}, "percent_of_heat_by_the_lowest_three_branches_in_100_nm_grains": 65, "lattice_thermal_diffusivity_mm2_per_s": 0.78, "isochoric_heat_capacity_MJ_per_m3_K": 2.55, "heat_carriers": {"median_free_path_nm": 33, "median_speed_km_per_s": 2.9, "median_lifetime_ps": 9.1, "percent_of_heat_capacity_that_carries_half_the_heat": 0.25}, "frequency_below_which_heat_is_carried_cm-1": {"50%": 45, "90%": 158}, "percent_of_heat_by_frequency_cm-1": {"0 to 25": 14, "25 to 50": 47, "50 to 75": 16, "75 to 100": 5, "100 to 125": 4, "125 to 150": 3, "150 to 175": 3, "175 to 200": 2, "200 to 225": 1, "225 to 250": 1, "over 250": 5}, "percent_of_heat_by_branch": {"1": 25, "2": 29, "3": 20, "4": 2, "5": 2, "6": 1, "7 to 66": 20}, "modes_that_carry_the_most_heat": [{"branch": 2, "at": "q = (1/9, 0, 0)", "equivalent_wavevectors": 2, "frequency_cm-1": 20, "speed_km_per_s": 3.4, "lifetime_ps": 37, "percent_of_heat": 3.6}, {"branch": 3, "at": "q = (0, 0, 1/5)", "equivalent_wavevectors": 2, "frequency_cm-1": 47, "speed_km_per_s": 5.7, "lifetime_ps": 11, "percent_of_heat": 3.6}, {"branch": 3, "at": "q = (0, 1/7, 0)", "equivalent_wavevectors": 2, "frequency_cm-1": 40, "speed_km_per_s": 5.4, "lifetime_ps": 13, "percent_of_heat": 3.5}, {"branch": 2, "at": "q = (0, 1/7, 0)", "equivalent_wavevectors": 2, "frequency_cm-1": 25, "speed_km_per_s": 3.7, "lifetime_ps": 26, "percent_of_heat": 3.3}, {"branch": 3, "at": "q = (1/9, 0, 0)", "equivalent_wavevectors": 2, "frequency_cm-1": 36, "speed_km_per_s": 5.4, "lifetime_ps": 13, "percent_of_heat": 3.1}, {"branch": 3, "at": "q = (0, 1/7, −1/5)", "equivalent_wavevectors": 2, "frequency_cm-1": 51, "speed_km_per_s": 5.4, "lifetime_ps": 9.1, "percent_of_heat": 2.7}, {"branch": 1, "at": "q = (1/9, 0, −1/5)", "equivalent_wavevectors": 2, "frequency_cm-1": 28, "speed_km_per_s": 3.6, "lifetime_ps": 21, "percent_of_heat": 2.7}, {"branch": 1, "at": "q = (0, 0, 1/5)", "equivalent_wavevectors": 2, "frequency_cm-1": 22, "speed_km_per_s": 3.2, "lifetime_ps": 23, "percent_of_heat": 2.4}], "heat_capacity_weighted_anharmonic_linewidth_percent_of_frequency": 4.5, "cubic_forces_at_classical_thermal_displacements_percent_of_harmonic": 23, "four_phonon_percent_of_heat_carrying_phonons_scattering": 13, "tunnelling_percent_of_conductivity": 25}, "structure": {"cell": {"a": 5.932, "b": 7.212, "c": 8.684, "alpha": 108.36, "beta": 103.6, "gamma": 95.27}, "sites": [["Sr", "2i", 0.1564, 0.1548, 0.2025], ["Sr", "2i", 0.1682, 0.3623, 0.8733], ["Sr", "2i", 0.3184, 0.911, 0.6087], ["Ga", "2i", 0.2088, 0.455, 0.5686], ["Ga", "2i", 0.3776, 0.6212, 0.2845], ["Ga", "2i", 0.4088, 0.8159, 0.973], ["N", "2i", 0.1139, 0.5525, 0.3816], ["N", "2i", 0.2459, 0.723, 0.11], ["N", "2i", 0.2658, 0.0267, 0.9061], ["N", "2i", 0.3389, 0.2131, 0.5272], ["N", "2i", 0.4553, 0.6095, 0.7771]], "relaxed_in": "r²SCAN", "starting_structure": "a measured one from the Crystallography Open Database"}, "ground_state": {"method": "r²SCAN", "program": "dft", "energy_above_hull_meV_per_atom": 0, "magnetic_order": "none"}, "notes_on_the_results": {"notes": ["The direction of the lowest principal value lies 42° from the normal to a and c.", "The conductivity would be 12% higher without four-phonon scattering, and unchanged in the relaxation-time approximation.", "Our own correction for the longest sound waves, which phono3py's mesh samples poorly, gives 16% of the conductivity.", "The grains' walls are taken to scatter every phonon. The conductivity in grains includes 0.51 W/(m K) of tunnelling, which was calculated again with the walls' scattering added to the modes' widths. The values by axis within one grain include tunnelling.", "Tunnelling isn't calculated again for the mean values without four-phonon scattering and with one isotope of each element, but is held at 0.51 W/(m K).", "By the fitted force constants, the lowest optical mode at Γ is 71 cm⁻¹, with 80% of its kinetic energy on Sr (48% on Sr3 and 20% on Sr1) and 15% on Ga; and the lowest mode of the waves that double the cell, at q = (1/2, 1/2, 0), is 47 cm⁻¹, with 81% of its kinetic energy on Sr (41% on Sr3 and 39% on Sr1) and 13% on Ga. A mode can be low because its atoms are heavy, so these shares needn't show which atom is held most loosely.", "At 600 K its phonons are strongly damped. Heat then also shifts their frequencies, which is left out, and can change the value by a third or more.", "A separate calculation of its harmonic spectrum, by frozen waves, found no imaginary mode at its own wavevectors."]}, "run_times": {"this_property": ["Drawing of randomly displaced supercells: 4 s on 4 vCPUs (Intel Xeon).", "r²SCAN single point, 146 runs: from 19 s (66 atoms, 6 k-points) to 9.5 min (110 atoms, 2×2×2 k-mesh) on 4 vCPUs, summing to 2.7 h.", "r²SCAN DFPT permittivity and Born charges with their ground state (22 atoms, 48 k-points, further k-points of its own for the field's response): 3.3 min on 16 vCPUs (Intel Xeon).", "phono3py and FourPhonon, phonon Boltzmann transport with three-phonon scattering and randomly sampled four-phonon processes, after a fit of force constants to given forces (22 atoms, 315 three-phonon q-points): 26 min on 16 vCPUs (AMD EPYC).", "Together these used 19 vCPU-hours."]}}